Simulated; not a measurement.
{"formula": "FeN", "space_group": "F-43m", "property": "lattice thermal conductivity", "of": {"temperature_K": 600}, "method": {"name": "the phonons' Boltzmann equation with three-phonon, four-phonon and isotope scattering but none by spins, and wave-like tunnelling between branches, on forces from r²SCAN", "program": "The DFT code, phono3py 4.13 and FourPhonon 1.3, with our own scripts for the force constants", "known_error": "In our test of r²SCAN near 300 K on 44 crystals that are bonded in three dimensions, it lay typically 13% above single crystals' measured values and 50% above polycrystals', and one in ten was off by a factor of 2. None of those was a metal or a magnet, or held hydrogen."}, "notes": ["The conductivity is a mean over directions, for the perfect lattice as it is at 0 K, whether or not that survives to this temperature.", "The force constants were fitted to the forces in 54 randomly displaced supercells, without the long-range forces of Born charges, for which the crystal's gap in r²SCAN is too narrow.", "The strongest bonds set the cubic forces' share, which says little of a loosely held atom.", "The carriers' medians are weighted by the heat that each mode carries, and that of the free path needn't be the product of the other two. These medians follow whichever modes still carry the heat, so more scattering can raise them.", "Branches are counted from the lowest at each wavevector.", "The phonons' mesh has 9,261 wavevectors, and a listed mode's share of the heat is that of all its equivalent wavevectors together. The modes nearest Γ also stand for the longer waves that the mesh misses, so their shares, and those of the lowest frequencies, depend on the mesh. The four-phonon rates are sampled at random, so the lifetime and share of a mode that is scattered mostly that way can be far off.", "The grains' walls are taken to scatter every phonon.", "The heat capacity and the diffusivity too are the vibrations' alone.", "Wavevectors q are in the reciprocal axes of the conventional cell.", "The remaining notes are on the crystal's structure and ground state.", "r²SCAN can choose the wrong magnetic order, or give one to a crystal that really has none."], "caution": "Some of these results are doubtful; see the notes after them.", "structure": {"cell": {"a": 4.441}, "sites": [["Fe", "4a", 0, 0, 0], ["N", "4c", 0.25, 0.25, 0.25]], "relaxed_in": "r²SCAN", "starting_structure": "a measured one from the Crystallography Open Database"}, "values": {"conductivity_W_per_m_K": 54, "isotopically_pure_conductivity_W_per_m_K": 55, "conductivity_in_100_nm_grains_W_per_m_K": 23, "frequency_below_which_heat_is_carried_in_100_nm_grains_cm-1": {"50%": 131, "90%": 205}, "percent_of_heat_by_the_lowest_three_branches_in_100_nm_grains": 99, "lattice_thermal_diffusivity_mm2_per_s": 16, "isochoric_heat_capacity_MJ_per_m3_K": 3.5, "heat_carriers": {"median_free_path_nm": 150, "median_speed_km_per_s": 3.6, "median_lifetime_ps": 41, "percent_of_heat_capacity_that_carries_half_the_heat": 1.4}, "frequency_below_which_heat_is_carried_cm-1": {"50%": 86, "90%": 181}, "percent_of_heat_by_frequency_cm-1": {"0 to 50": 14, "50 to 75": 17, "75 to 100": 27, "100 to 125": 11, "125 to 150": 10, "150 to 175": 10, "175 to 200": 6, "200 to 225": 3, "over 225": 3}, "percent_of_heat_by_branch": {"1": 24, "2": 29, "3": 47, "4": 0, "5": 0, "6": 0}, "modes_that_carry_the_most_heat": [{"branch": 3, "at": "q = (1/7, 1/21, 1/21)", "equivalent_wavevectors": 24, "frequency_cm-1": 80, "speed_km_per_s": 6.6, "lifetime_ps": 160, "percent_of_heat": 8.4}, {"branch": 3, "at": "q = (2/21, 2/21, 0)", "equivalent_wavevectors": 12, "frequency_cm-1": 70, "speed_km_per_s": 6.8, "lifetime_ps": 230, "percent_of_heat": 6.6}, {"branch": 3, "at": "q = (2/21, 0, 0)", "equivalent_wavevectors": 6, "frequency_cm-1": 47, "speed_km_per_s": 6.5, "lifetime_ps": 230, "percent_of_heat": 3.8}, {"branch": 3, "at": "q = (1/21, 1/21, 1/21)", "equivalent_wavevectors": 8, "frequency_cm-1": 44, "speed_km_per_s": 7.0, "lifetime_ps": 140, "percent_of_heat": 3.7}, {"branch": 3, "at": "q = (2/21, 2/21, 2/21)", "equivalent_wavevectors": 8, "frequency_cm-1": 86, "speed_km_per_s": 6.8, "lifetime_ps": 120, "percent_of_heat": 2.2}, {"branch": 2, "at": "q = (5/21, 1/7, 1/21)", "equivalent_wavevectors": 48, "frequency_cm-1": 76, "speed_km_per_s": 3.6, "lifetime_ps": 77, "percent_of_heat": 2.1}, {"branch": 3, "at": "q = (1/7, 1/7, 1/21)", "equivalent_wavevectors": 24, "frequency_cm-1": 106, "speed_km_per_s": 6.5, "lifetime_ps": 32, "percent_of_heat": 1.5}, {"branch": 3, "at": "q = (4/21, 2/21, 0)", "equivalent_wavevectors": 24, "frequency_cm-1": 106, "speed_km_per_s": 6.4, "lifetime_ps": 30, "percent_of_heat": 1.3}], "heat_capacity_weighted_anharmonic_linewidth_percent_of_frequency": 0.85, "cubic_forces_at_classical_thermal_displacements_percent_of_harmonic": 27, "four_phonon_percent_of_heat_carrying_phonons_scattering": 35, "tunnelling_percent_of_conductivity": 0}, "ground_state": {"method": "r²SCAN", "program": "dft", "energy_above_hull_meV_per_atom": 0, "magnetic_order": "antiferromagnetic"}, "notes_on_the_results": {"notes": ["These force constants put the top of the spectrum at 581 cm⁻¹, where frozen waves give 616, so the fit is doubtful.", "The forces are those of the antiferromagnetic state that was calculated, at 0 K. Its spins then have less symmetry than the crystal, so the fit averages the force constants over their domains, and misses the harmonic forces by 11.9%. Heat that the spins carry is left out, and so is their scattering of phonons. That scattering would lower the lattice's part, above all where the spins are disordered. In our test at 300 K, MnF₂, MnO and MnTe, and NiO and Fe₂O₃ with a U, came out at 0.7 to 1.4 times their measured conductivities, but Cr₂O₃ at 3.4 times.", "The conductivity would be 67% higher without four-phonon scattering, and unchanged in the relaxation-time approximation.", "Our own correction for the longest sound waves, which phono3py's mesh samples poorly, gives 7% of the conductivity.", "By the fitted force constants, the lowest optical mode at Γ is 527 cm⁻¹, with 80% of its kinetic energy on N and 20% on Fe; and the lowest mode of the waves that double the cell, at L, is 137 cm⁻¹, moving the atoms mostly across the wavevector, with 84% of its kinetic energy on Fe and 16% on N.", "A separate calculation of its harmonic spectrum, by frozen waves, found no imaginary mode at its own wavevectors.", "The remaining notes are on the crystal's structure and ground state.", "Its volume ends 10% larger than in the measured structure from which it began, which is beyond the usual error.", "In its magnetic order, a distortion strains the crystal by up to 0.3%, which is averaged out in the structure that is given.", "Calculated moments can open a gap as narrow as this crystal's in one that is really a metal, as r²SCAN's do in TaSe₂, though a real gap may also be wider."]}, "run_times": {"this_property": ["Drawing of randomly displaced supercells: 1 s on 4 vCPUs (AMD EPYC).", "r²SCAN single point, 58 runs (spin-polarised): from 14 s (24 atoms, 54 k-points) to 2.0 min (40 atoms, 112 k-points) on 16 vCPUs, summing to 38 min.", "phono3py and FourPhonon, phonon Boltzmann transport with three-phonon scattering and randomly sampled four-phonon processes, after a fit of force constants to given forces (2 atoms, 9,261 three-phonon q-points): 88 s on 16 vCPUs (AMD EPYC).", "Together these used 10 vCPU-hours."]}}